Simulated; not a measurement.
{"formula": "RbPaH2Cl8", "space_group": "P-1", "property": "effective masses", "method": {"name": "r²SCAN+rVV10 without spin–orbit coupling or phonons, as the bare bands' conductivity masses, averaged over each edge's carriers at 300 K", "program": "The DFT code and BoltzTraP2 26.3.1"}, "notes": ["A carrier's mass is the harmonic mean over directions.", "The distance to the next band is the least at one k-point, among the states within 0.1 eV of the edge.", "A density-of-states mass gives the effective density of states at 300 K, and can lie under the conductivity mass where a band isn't parabolic.", "Values are capped at 50 mₑ. A heavier mass is only rough, and the interpolation's noise can make it far too light.", "In reality an actinide's 5f bands are much changed by spin–orbit coupling and by correlation, which are left out, so the figures for any edge that is made of them are only a rough guide.", "Coordinates of k are in the reciprocal axes of the conventional cell.", "The remaining notes are on the crystal's structure and ground state.", "Few compounds of Pa have been made, so a missing competing phase is likelier than usual.", "Where empty 5f levels set the gap, that in r²SCAN+rVV10 can be far narrower than a hybrid functional's, and we haven't tested it against measurement.", "With spin–orbit coupling a gap in r²SCAN+rVV10 is usually too narrow, so it needn't be nearer the real one than the gap without."], "caution": "Some of these results are doubtful; see the notes after them.", "structure": {"cell": {"a": 6.256, "b": 6.454, "c": 7.989, "alpha": 84.73, "beta": 78.42, "gamma": 80.05}, "sites": [["Rb", "1a", 0, 0, 0], ["Pa", "1f", 0.5, 0, 0.5], ["H", "2i", 0.3632, 0.4237, 0.1871], ["Cl", "2i", 0.2058, 0.4541, 0.0989], ["Cl", "2i", 0.1196, 0.2174, 0.5636], ["Cl", "2i", 0.43, 0.891, 0.218], ["Cl", "2i", 0.3472, 0.6838, 0.6725]], "relaxed_in": "r²SCAN+rVV10", "starting_structure": "a calculated one from the Alexandria database"}, "values": {"electron_mass_mₑ": "over 50", "electron_masses_by_direction_mₑ": {"at 8° from b": "over 50", "at 8° from the normal to the bc plane": "over 50", "at 6° from c": "over 50"}, "electron_density_of_states_mass_mₑ": 31, "effective_density_of_conduction_states_at_300_K_per_cm3": 4.3e+21, "conduction_bottom_at": "zone-boundary point k = (0.5, 0.5, 0)", "distance_to_the_next_conduction_band_eV": 0.26, "hole_mass_mₑ": 4.6, "hole_masses_by_direction_mₑ": {"at 3° from [1−1−1]": 2.2, "at 16° from [101]": 7.3, "at 17° from [11−1]": 14}, "hole_density_of_states_mass_mₑ": 6.9, "effective_density_of_valence_states_at_300_K_per_cm3": 4.6e+20, "valence_top_at": "zone-boundary point k = (0.5, 0, 0.5)", "distance_to_the_next_valence_band_eV": 0.03}, "ground_state": {"method": "r²SCAN+rVV10", "program": "dft", "energy_above_hull_meV_per_atom": 9, "magnetic_order": "none"}, "notes_on_the_results": {"notes": ["Electrons, whose edge lies at the zone-boundary point k = (0.5, 0.5, 0): 410 mₑ at 8° from b, 810 at 8° from the normal to the bc plane and 3400 at 6° from c, with a harmonic mean of 750. Their density-of-states mass, with all bands and valleys, is 30.7 mₑ. At the edge's own wavevector, the next band lies 0.31 eV higher. Among the states within 0.1 eV of the edge, that vertical distance falls to about 0.26 eV.", "The remaining notes are on the crystal's structure and ground state.", "The crystal's relaxation moved far from the starting structure.", "The crystal's strongest bonds, judged by their lengths, formed layers before its relaxation, and now form a three-dimensional network."], "on_the_method": {"known_error": "We have no test on bands as narrow as its electrons' and holes', whose masses depend strongly on the functional, and whose real carriers often hop as small polarons."}}, "run_times": {"this_property": ["r²SCAN+rVV10 single point with band energies, 5 runs (12 atoms, 36 k-points): from 5 s (bands at 99 k-points) to 18 s (bands at 320 k-points) on 16 vCPUs, summing to 54 s.", "BoltzTraP2, band interpolation and Boltzmann transport (12 atoms, 10 bands, 463 irreducible k-points): 12 s on 4 vCPUs (AMD EPYC).", "Together these used 15 vCPU-minutes."]}}